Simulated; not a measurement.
{"formula": "TlCdVF6", "space_group": "Imma", "property": "refractive index and optical absorption", "method": {"name": "r²SCAN+U by independent particles, moved to HSE06's gap, without excitons, local fields, phonons or spin–orbit coupling", "program": "dft", "known_error": "We have no test on magnets, and in our tests on 54 other crystals with direct gaps over 1.2 eV, it missed the refractive index measured below the gap by 3% on average."}, "notes": ["In a magnet one shift for all transitions is crude, and those within an ion's own shell, which colour many such crystals, are missing. If p, d or f levels of Tl form a band edge, spin–orbit coupling mixes them, which can brighten a weak or forbidden transition, though not one that parity forbids, and can shrink the spread between polarisations.", "The onsets share the error of HSE06's gap. In our tests on 44 magnetic insulators of 3d metals, HSE06 missed the measured gap, mostly an edge of absorption, by 0.7 eV on average, and was usually too wide.", "The remaining notes are on the crystal's structure and ground state.", "In our tests on five chlorides and bromides, the gap in r²SCAN with a U was up to 1.5 eV too narrow. We have tested no fluoride, whose gap may be several eV too narrow.", "r²SCAN+U can choose the wrong magnetic order, or give one to a crystal that really has none."], "caution": "Some of these results are doubtful; see the notes after them.", "values": {"refractive_index_at_long_wavelengths": 1.63, "electronic_permittivity": 2.67, "refractive_index_at_589_nm": 1.65, "refractive_index_at_589_nm_by_polarisation": {"along a": 1.67, "along b": 1.62, "along c": 1.67}, "birefringence_at_long_wavelengths": 0.042, "birefringence_at_589_nm": 0.045, "abbe_number": 46, "onset_of_direct_absorption_at_1_per_μm_eV": 4.57, "onset_above_band_gap_eV": 0.92, "onset_of_direct_absorption_at_10_per_μm_eV": 5.95, "direct_absorption_at_589_nm_per_μm": 0, "efficiency_of_an_ideal_solar_cell_0.5_μm_thick_by_direct_absorption_percent": 0.1}, "structure": {"cell": {"a": 7.371, "b": 7.426, "c": 10.153}, "sites": [["Tl", "4e", 0, 0.25, 0.6479], ["Cd", "4c", 0.25, 0.25, 0.25], ["V", "4a", 0, 0, 0], ["F", "4e", 0, 0.25, 0.3594], ["F", "4e", 0, 0.25, 1.0655], ["F", "16j", 0.1833, -0.0255, 0.1314]], "relaxed_in": "r²SCAN+U (U = 1 eV on V)", "starting_structure": "a calculated one from the Alexandria database"}, "ground_state": {"method": "r²SCAN+U", "program": "dft", "energy_above_hull_meV_per_atom": 32, "magnetic_order": "antiferromagnetic", "kind_of_order_is_decided_in_this_method": false}, "notes_on_the_results": {"notes": ["Every transition is moved up by 1.74 eV, which makes the least direct gap 3.66 eV, as in HSE06. That is also its band gap, to within 0.02 eV.", "The transition across r²SCAN+U's least direct gap is forbidden or nearly so: its Kane energy 2|p|²/m is under 0.01 eV. No transition at that point up to 3.0 eV higher has a mean Kane energy of 1 eV.", "Direct absorption that is under 1 per μm, but can still matter in a thick piece, begins at the least direct gap of 3.66 eV.", "Some polarisation reaches 1 per μm at 3.87 eV, but from 3.94 to 4.52 eV none does, and only at 4.59 eV do they all. By axis, it is first reached at 4.52 eV along a, 3.87 eV along b and 4.59 eV along c. In between, the strongest absorption falls back to 0.00 per μm, at 4.20 eV.", "Up to 11 eV, the mean ε₂, smoothed by 0.1 eV, has 6 peaks, of which the lowest in energy and the most prominent are 0.25 at 4.8 eV, 1.8 at 7.2 eV, 3.5 at 8.6 eV and 3.9 at 9.8 eV.", "A weaker band lies below the main absorption, and the onset at 1 per μm may be either's.", "The remaining notes are on the crystal's structure and ground state.", "The crystal's relaxation moved far from the starting structure.", "The magnetic order is undecided, since the lowest states are too close to rank with confidence.", "The gap depends on the order: in r²SCAN+U and on the same k-points, another state, with a net moment of 2.0 μB per formula unit, has a gap that is 0.07 eV narrower."]}, "run_times": {"this_property": ["HSE06 single point with band energies (36 atoms, 18 k-points, bands at 8 k-points, spin-polarised): 79 s on 32 vCPUs (Intel Xeon).", "r²SCAN+U single point with independent-particle optics (36 atoms, 64 k-points, 311 bands, k·p interpolation between the k-points, spin-polarised): 2.7 min on 16 vCPUs (Intel Xeon).", "r²SCAN+U single point with independent-particle optics (36 atoms, 64 k-points, 1 k-point for the optics, 73 empty bands, spin-polarised): 2.3 min on 16 vCPUs (Intel Xeon).", "Together these used 2.0 vCPU-hours."]}}